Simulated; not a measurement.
{"molecule": "HfCl3(NEtMe)", "what": "How trichloro(ethylmethylamido)hafnium ionises, takes up an electron and breaks into ions, in the gas", "formula": "C3H8Cl3HfN", "ligands": {"NEtMe": "ethylmethylamido"}, "about": "Each species is calculated as one molecule in vacuum, in its lowest form found. Molecules are chosen to fill series, and some have never been made.", "series": ["The ions of MCl3(NEtMe), in the gas", "The ions of HfCl3X, in the gas", "The ions of HfClₙ(NEtMe), in the gas", "The ions of HfCl₄₋ₙ(NEtMe)ₙ, in the gas", "Ions by the loss of Cl from MCl3(NEtMe), in the gas", "Ions by the loss of Cl from HfCl3X, in the gas", "Ions by the loss of NEtMe from MCl3(NEtMe), in the gas", "Ions by the loss of X from HfCl3X, in the gas", "Ions by the loss of NEtMe from HfClₙ(NEtMe), in the gas"], "method": {"program": "PySCF 2.15.1, with density fitting. Our own code converges most of its orbitals, by direct minimisation, moves the atoms, and does some of its sums in a faster order.", "structures": "Relaxed in ωB97X-D3(BJ) and def2-TZVP (def2-SVP on C and H past 12 atoms), with core potentials beyond Kr, and with diffuse s and p functions for an anion. Differences of its forces gave the harmonic vibrations. Hirshfeld's charges and spins rest on spherical, spin-restricted Hartree–Fock atoms in their ground configurations, with fractional fillings.", "search": "A neutral's shapes, conformers and spins were searched with the learned potential OrbMol-v2, and then with DFT. Each ion was relaxed in its likely spins, first in def2-SVP, from the neutral's structure, from forms that the potential proposed and, with up to 8 atoms, from stretched and bent ones. It's the lowest form that any start reached, even if its bonds changed. Other isomers weren't searched for, and may lie lower.", "energies": "Differences of single points on those structures, with all electrons and scalar relativity (X2C), in x2c-TZVPPall with diffuse s, p and d functions (on H, x2c-TZVPall with a diffuse s). Each electronic state is the lowest found in ωB97X-D3(BJ), and the other methods start from it. Open shells are unrestricted, and so is a singlet where that was found to lower it. The main method is ωB97M-V, whose VV10 term is added after convergence, and B2GP-PLYP is a double hybrid. Each species has the spin that is lowest in ωB97M-V, unless all three other functionals put another lower. PBE0, and r²SCAN more so, tend to spread a hole or an extra electron too widely, which makes such ions too stable. An anion counts only if it holds its electron, in ωB97M-V and at its own structure, since the energy of one that doesn't depends on the basis.", "shared_terms": "Every method's value includes the same spin–orbit shift, from two-component X2C with Boettger's screening, in a split-valence basis, with 30% exact and 70% non-collinear Slater exchange, whose spin part is scaled where a transition metal's spin would otherwise change. In tests that scaling itself lowered a state by up to 0.14 eV (2% of an ionisation energy), and which states had it isn't recorded. The shift can also miss much of a degenerate level's lowering, which matters most in small radicals of heavy metals. Adiabatic values and thresholds are for 0 K, with the same unscaled zero-point energies. Vertical ones have none. An affinity is positive where the anion lies below the neutral.", "neutrals_whose_search_was_refined_in_PBE0-D3(BJ)_in_dft": ["HfCl3(NEtMe)", "HfCl2(NEtMe)", "HfCl3", "NEtMe"]}, "checks_against_measurements": ["On 24 measured vertical ionisation energies of transition metals' compounds (d⁰ and d¹⁰ halides and oxides, metallocenes and two carbonyls), ωB97M-V is off by a mean of 0.22 eV (2.3%), which passes the limit of 5% that was set beforehand, as do its trends. It had no case like this one, so this counts as unchecked.", "On 23 measured adiabatic ionisation energies of transition metals' compounds (small oxides, carbonyls, Cp compounds and three monofluorides), ωB97M-V is off by a mean of 0.22 eV (2.9%), which passes the limit of 5% that was set beforehand, as do its trends. It had no case like this one, so this counts as unchecked.", "On 36 measured adiabatic electron affinities of transition metals' compounds (mostly oxides and carbonyls, with only two halides), ωB97M-V is off by a mean of 0.20 eV (9.8%), which passes the limit of 12% that was set beforehand, as do its trends. It had no case like this one, so this counts as unchecked.", "On 14 measured vertical detachment energies (two thirds of them of metal halides' closed-shell anions), ωB97M-V is off by a mean of 0.13 eV (2.7%), but that is too few to judge. It gave no value for 1 more. Its mean signed error is -2.0%, and its largest is 0.22 eV. Its differences between related molecules are 17% off, and 5 of the 5 that are clearly not zero have the right sign. The other methods' mean errors are PBE0-D3(BJ) 11.1% on 14, r²SCAN-D4 15.0% on 14, B2GP-PLYP-D3(BJ) 5.4% on 14, CCSD(T) 1.2% on 14.", "On 16 measured thresholds of dissociative ionisation (of halomethanes, three hydrides and three carbonyls), ωB97M-V is off by a mean of 0.25 eV (2.1%), which passes the limit of 3% that was set beforehand, as do its trends. It had no case like this one, so this counts as unchecked.", "Vertical affinities and the other thresholds have no check of their own."], "check_of_the_search": "120 of these molecules, of up to 25 atoms, were drawn at random and calculated again from other starts, with twice the search. Of 63 main-group ones, 59 kept their ionisation energies and adiabatic affinity within 0.05 eV (about 0.5% of an ionisation energy), and in 1 a value changed by over 0.2 eV or only one search found the ion. Of 57 with a transition metal, 54 kept their ionisation energies and adiabatic affinity within 0.05 eV (about 0.5% of an ionisation energy), and in none a value changed by over 0.2 eV or only one search found the ion.", "check_in_a_second_code": "Psi4 1.11 repeated ωB97M-V's single points for 56 small molecules drawn at random, from its own first guess and with no search for the electronic state. Of 99 adiabatic ionisation energies and affinities, 88 agree within 0.02 eV (about 0.2% of an ionisation energy, or 1% of an affinity), and 9 differ by over 0.1 eV. In 8 of those Psi4's total energies are the higher, as they would be if it stopped in a higher state. The median difference is 0.3 meV. ", "ionisation": {"vertical_ionisation_energy": {"eV": {"ωB97M-V": 9.04, "PBE0-D3(BJ)": 8.87, "r²SCAN-D4": 8.74, "B2GP-PLYP-D3(BJ)": 9.08}, "agreement": "They agree on its sign, and span 0.34 eV (4% of ωB97M-V's).", "of_which_eV": {"spin–orbit": 0.0}}, "adiabatic_ionisation_energy": {"eV": {"ωB97M-V": 8.44, "PBE0-D3(BJ)": 8.31, "r²SCAN-D4": 8.24, "B2GP-PLYP-D3(BJ)": 8.49}, "agreement": "They agree on its sign, and span 0.25 eV (3% of ωB97M-V's).", "of_which_eV": {"zero-point": -0.04, "spin–orbit": 0.01}}, "the_ion's_relaxation_from_the_neutral's_structure_in_ωB97M-V_eV": -0.57, "the_orbital_that_is_emptied_in_ωB97M-V": {"percent_on": {"N 2p": 63, "H 1s": 12, "Hf 5d": 8, "C 2p": 7, "Cl 3p": 6}, "rms_radius_Å": 1.7, "without_that_electron_it_is_a": "doublet"}}, "attachment": {"adiabatic_electron_affinity": {"eV": {"ωB97M-V": 0.6, "PBE0-D3(BJ)": 0.59, "r²SCAN-D4": 0.61, "B2GP-PLYP-D3(BJ)": 0.49}, "agreement": "They agree on its sign, and span 0.12 eV (20% of ωB97M-V's).", "of_which_eV": {"zero-point": 0.05, "spin–orbit": -0.02}}, "anion's_vertical_detachment_energy": {"eV": {"ωB97M-V": 1.62, "PBE0-D3(BJ)": 1.62, "r²SCAN-D4": 1.65, "B2GP-PLYP-D3(BJ)": 1.51}, "agreement": "They agree on its sign, and span 0.14 eV (9% of ωB97M-V's).", "of_which_eV": {"spin–orbit": 0.01}}, "the_extra_electron's_orbital_in_the_relaxed_anion_in_ωB97M-V": {"percent_on": {"Hf 5d": 64, "Hf 6s": 18, "Cl 3p": 8, "beyond the free atoms' filled and partly filled shells": 8}, "rms_radius_Å": 1.8, "without_that_electron_it_is_a": "singlet"}, "notes": ["At the neutral's structure, HfCl3(NEtMe)⁻ isn't bound in these calculations, so no vertical affinity is given.", "With its dipole of 3.5 D in ωB97M-V, the neutral may hold an electron very weakly at its own structure, farther out than these bases reach."]}, "breaking": {"a_threshold_is": "The least energy that an electron has to bring, for two parts at rest in their lowest forms. An ion can appear later than that, since no barrier or rate of breaking is calculated, and attachment happens only at the molecule's resonances, which aren't calculated either. A negative threshold means that the step gives out energy. To break a bond into neutrals or an ion pair, an electron usually has to excite the molecule first, which can take several eV more than the energy given. Only the breaks that are listed were calculated, and another, such as one within a ligand or the loss of H2 or HX, may need less.", "breaks": [{"parts": [{"species": "HfCl2(NEtMe)", "name": "dichloro(ethylmethylamido)hafnium", "spins": {"HfCl2(NEtMe)": "doublet", "HfCl2(NEtMe)⁺": "singlet", "HfCl2(NEtMe)⁻": "singlet"}, "in_ωB97M-V_eV": {"adiabatic ionisation energy, to HfCl2(NEtMe)⁺ (rearranged)": 6.41, "adiabatic electron affinity": 0.84}, "notes": ["HfCl2(NEtMe)⁺ has 2 new Hf–C contacts at a bonding distance (2.43, 2.62 Å) and 1 new Hf–H contact at a bonding distance (2.36 Å).", "In the search's def2-SVP, the lowest form with the neutral's bonds is a triplet 1.9 eV higher, which may not be a minimum."]}, {"species": "Cl", "name": "chlorine atom", "spins": {"Cl": "doublet", "Cl⁺": "triplet", "Cl⁻": "singlet"}, "in_ωB97M-V_eV": {"adiabatic ionisation energy": 12.99, "adiabatic electron affinity": 3.59}}], "thresholds": [{"bond dissociation energy at 0 K": "HfCl3(NEtMe) → HfCl2(NEtMe) + Cl", "eV": {"ωB97M-V": 5.35, "PBE0-D3(BJ)": 5.28, "r²SCAN-D4": 5.32, "B2GP-PLYP-D3(BJ)": 5.38}, "agreement": "They agree on its sign, and span 0.10 eV (2% of ωB97M-V's).", "of_which_eV": {"zero-point": -0.04, "spin–orbit": -0.02}}, {"dissociative ionisation": "e⁻ + HfCl3(NEtMe) → HfCl2(NEtMe)⁺ (rearranged) + Cl + 2 e⁻", "eV": {"ωB97M-V": 11.76, "PBE0-D3(BJ)": 11.66, "r²SCAN-D4": 11.74, "B2GP-PLYP-D3(BJ)": 11.75}, "agreement": "They agree on its sign, and span 0.10 eV (1% of ωB97M-V's).", "of_which_eV": {"zero-point": -0.04, "spin–orbit": -0.06}, "dissociation_energy_of_HfCl3(NEtMe)⁺_into_these_in_ωB97M-V_eV": 3.32}, {"dissociative ionisation": "e⁻ + HfCl3(NEtMe) → HfCl2(NEtMe) + Cl⁺ + 2 e⁻", "eV": {"ωB97M-V": 18.34, "PBE0-D3(BJ)": 18.25, "r²SCAN-D4": 18.35, "B2GP-PLYP-D3(BJ)": 18.26}, "agreement": "They agree on its sign, and span 0.10 eV (1% of ωB97M-V's).", "of_which_eV": {"zero-point": -0.04, "spin–orbit": 0.0}, "dissociation_energy_of_HfCl3(NEtMe)⁺_into_these_in_ωB97M-V_eV": 9.89}, {"dissociative attachment": "e⁻ + HfCl3(NEtMe) → HfCl2(NEtMe)⁻ + Cl", "eV": {"ωB97M-V": 4.51, "PBE0-D3(BJ)": 4.57, "r²SCAN-D4": 4.69, "B2GP-PLYP-D3(BJ)": 4.54}, "agreement": "They agree on its sign, and span 0.18 eV (4% of ωB97M-V's).", "of_which_eV": {"zero-point": -0.08, "spin–orbit": -0.02}, "dissociation_energy_of_HfCl3(NEtMe)⁻_into_these_in_ωB97M-V_eV": 5.11}, {"dissociative attachment": "e⁻ + HfCl3(NEtMe) → HfCl2(NEtMe) + Cl⁻", "eV": {"ωB97M-V": 1.77, "PBE0-D3(BJ)": 1.76, "r²SCAN-D4": 1.75, "B2GP-PLYP-D3(BJ)": 1.87}, "agreement": "They agree on its sign, and span 0.12 eV (7% of ωB97M-V's).", "of_which_eV": {"zero-point": -0.04, "spin–orbit": 0.02}, "dissociation_energy_of_HfCl3(NEtMe)⁻_into_these_in_ωB97M-V_eV": 2.36}, {"ion pair": "e⁻ + HfCl3(NEtMe) → HfCl2(NEtMe)⁺ (rearranged) + Cl⁻ + e⁻", "eV": {"ωB97M-V": 8.17, "PBE0-D3(BJ)": 8.14, "r²SCAN-D4": 8.17, "B2GP-PLYP-D3(BJ)": 8.24}, "agreement": "They agree on its sign, and span 0.10 eV (1% of ωB97M-V's).", "of_which_eV": {"zero-point": -0.04, "spin–orbit": -0.02}}]}, {"parts": [{"species": "HfCl3", "name": "hafnium trichloride", "spins": {"HfCl3": "doublet", "HfCl3⁺": "singlet", "HfCl3⁻": "singlet"}, "in_ωB97M-V_eV": {"adiabatic ionisation energy": 7.78, "adiabatic electron affinity": 1.34}}, {"species": "NEtMe", "name": "ethylmethylaminyl radical", "spins": {"NEtMe": "doublet", "NEtMe⁺": "singlet", "NEtMe⁻": "singlet"}, "in_ωB97M-V_eV": {"adiabatic ionisation energy, to NEtMe⁺ (rearranged)": 5.19, "adiabatic electron affinity": 0.57}, "notes": ["NEtMe⁺ has 1 stretched or broken C–H bond (1.97 Å) and 1 new N–H contact at a bonding distance (1.02 Å).", "In the search's def2-SVP, the lowest form with the neutral's bonds is a triplet 3.6 eV higher, which may not be a minimum."]}], "thresholds": [{"bond dissociation energy at 0 K": "HfCl3(NEtMe) → HfCl3 + NEtMe", "eV": {"ωB97M-V": 4.22, "PBE0-D3(BJ)": 4.11, "r²SCAN-D4": 4.03, "B2GP-PLYP-D3(BJ)": 4.35}, "agreement": "They agree on its sign, and span 0.32 eV (8% of ωB97M-V's).", "of_which_eV": {"zero-point": -0.13, "spin–orbit": 0.05}}, {"dissociative ionisation": "e⁻ + HfCl3(NEtMe) → HfCl3⁺ + NEtMe + 2 e⁻", "eV": {"ωB97M-V": 12.0, "PBE0-D3(BJ)": 11.86, "r²SCAN-D4": 11.81, "B2GP-PLYP-D3(BJ)": 12.11}, "agreement": "They agree on its sign, and span 0.30 eV (2% of ωB97M-V's).", "of_which_eV": {"zero-point": -0.11, "spin–orbit": 0.04}, "dissociation_energy_of_HfCl3(NEtMe)⁺_into_these_in_ωB97M-V_eV": 3.55}, {"dissociative ionisation": "e⁻ + HfCl3(NEtMe) → HfCl3 + NEtMe⁺ (rearranged) + 2 e⁻", "eV": {"ωB97M-V": 9.41, "PBE0-D3(BJ)": 9.39, "r²SCAN-D4": 9.4, "B2GP-PLYP-D3(BJ)": 9.53}, "agreement": "They agree on its sign, and span 0.14 eV (1% of ωB97M-V's).", "of_which_eV": {"zero-point": 0.0, "spin–orbit": 0.05}, "dissociation_energy_of_HfCl3(NEtMe)⁺_into_these_in_ωB97M-V_eV": 0.97}, {"dissociative attachment": "e⁻ + HfCl3(NEtMe) → HfCl3⁻ + NEtMe", "eV": {"ωB97M-V": 2.88, "PBE0-D3(BJ)": 2.91, "r²SCAN-D4": 2.93, "B2GP-PLYP-D3(BJ)": 3.02}, "agreement": "They agree on its sign, and span 0.14 eV (5% of ωB97M-V's).", "of_which_eV": {"zero-point": -0.15, "spin–orbit": 0.04}, "dissociation_energy_of_HfCl3(NEtMe)⁻_into_these_in_ωB97M-V_eV": 3.48}, {"dissociative attachment": "e⁻ + HfCl3(NEtMe) → HfCl3 + NEtMe⁻", "eV": {"ωB97M-V": 3.65, "PBE0-D3(BJ)": 3.62, "r²SCAN-D4": 3.53, "B2GP-PLYP-D3(BJ)": 3.78}, "agreement": "They agree on its sign, and span 0.25 eV (7% of ωB97M-V's).", "of_which_eV": {"zero-point": -0.21, "spin–orbit": 0.05}, "dissociation_energy_of_HfCl3(NEtMe)⁻_into_these_in_ωB97M-V_eV": 4.25}, {"ion pair": "e⁻ + HfCl3(NEtMe) → HfCl3⁻ + NEtMe⁺ (rearranged) + e⁻", "eV": {"ωB97M-V": 8.07, "PBE0-D3(BJ)": 8.19, "r²SCAN-D4": 8.29, "B2GP-PLYP-D3(BJ)": 8.2}, "agreement": "They agree on its sign, and span 0.22 eV (3% of ωB97M-V's).", "of_which_eV": {"zero-point": -0.01, "spin–orbit": 0.04}}]}], "notes": ["In ωB97M-V the lowest dissociative ionisation here is e⁻ + HfCl3(NEtMe) → HfCl3 + NEtMe⁺ (rearranged) + 2 e⁻, at 9.41 eV. It's the lowest in the other methods too.", "Of the thresholds given, the lowest whose ion keeps its own bonds is e⁻ + HfCl3(NEtMe) → HfCl3⁺ + NEtMe + 2 e⁻, at 12.00 eV.", "In ωB97M-V the lowest dissociative attachment here is e⁻ + HfCl3(NEtMe) → HfCl2(NEtMe) + Cl⁻, at 1.77 eV. It's the lowest in the other methods too."]}, "structures": [{"species": "HfCl3(NEtMe)", "spin": "singlet", "in_ωB97X-D3(BJ)": {"parts": [{"part": "Hf", "count": 1, "Hirshfeld_charge_e": 0.65}, {"part": "Cl", "count": 2, "distances_Å": {"Hf–Cl": 2.351}, "Hirshfeld_charge_e": -0.21}, {"part": "Cl", "count": 1, "distances_Å": {"Hf–Cl": 2.337}, "Hirshfeld_charge_e": -0.19}, {"part": "NEtMe", "count": 1, "distances_Å": {"Hf–N": 1.972}, "Hirshfeld_charge_e": -0.03}], "angles_degrees": {"Cl–Hf–Cl": [110, 112], "Cl–Hf–N": [107, 108]}, "zero_point_energy_eV": 3.117, "atoms_Å": "Hf 0.000 0.000 0.000; Cl 2.140 -0.109 0.968; Cl -0.632 2.239 -0.345; Cl -0.127 -1.265 -1.961; C -2.560 0.759 2.772; C -1.260 0.015 2.487; N -1.286 -0.796 1.267; C -2.162 -1.951 1.283; H -2.825 1.407 1.923; H -2.455 1.388 3.670; H -3.391 0.059 2.949; H -0.441 0.762 2.395; H -0.965 -0.618 3.345; H -1.924 -2.613 2.135; H -3.224 -1.661 1.358; H -2.035 -2.526 0.355"}}, {"species": "HfCl3(NEtMe)⁺", "spin": "doublet", "⟨S²⟩_in_ωB97M-V": 0.75, "starts_relaxed": {"by the learned potential": 24, "by DFT": 3}, "in_ωB97X-D3(BJ)": {"parts": [{"part": "Hf", "count": 1, "Hirshfeld_charge_e": 0.75, "Hirshfeld_spin": 0.04}, {"part": "Cl", "count": 3, "distances_Å": {"Hf–Cl": 2.291}, "Hirshfeld_charge_e": -0.1, "Hirshfeld_spin": 0.01}, {"part": "NEtMe", "count": 1, "distances_Å": {"Hf–N": 2.216}, "Hirshfeld_charge_e": 0.54, "Hirshfeld_spin": 0.94}], "angles_degrees": {"Cl–Hf–Cl": [111, 116], "Cl–Hf–N": [102, 107, 110]}, "zero_point_energy_eV": 3.072, "atoms_Å": "Hf 0.000 0.000 0.000; Cl -0.844 -0.299 2.109; Cl -1.265 -0.857 -1.708; Cl 2.156 -0.754 -0.119; C -2.160 2.389 0.072; C -0.915 3.006 -0.544; N 0.253 2.160 -0.427; C 1.530 2.797 -0.637; H -2.402 1.407 -0.375; H -2.067 2.288 1.163; H -3.032 3.027 -0.129; H -1.048 3.178 -1.634; H -0.681 3.998 -0.116; H 2.284 2.073 -0.973; H 1.865 3.206 0.338; H 1.443 3.640 -1.341"}}, {"species": "HfCl3(NEtMe)⁻", "spin": "doublet", "⟨S²⟩_in_ωB97M-V": 0.75, "starts_relaxed": {"by the learned potential": 24, "by DFT": 3}, "in_ωB97X-D3(BJ)": {"parts": [{"part": "Hf", "count": 1, "Hirshfeld_charge_e": 0.37, "Hirshfeld_spin": 0.8}, {"part": "Cl", "count": 2, "distances_Å": {"Hf–Cl": 2.449}, "Hirshfeld_charge_e": -0.36, "Hirshfeld_spin": 0.04}, {"part": "Cl", "count": 1, "distances_Å": {"Hf–Cl": 2.438}, "Hirshfeld_charge_e": -0.36, "Hirshfeld_spin": 0.04}, {"part": "NEtMe", "count": 1, "distances_Å": {"Hf–N": 2.039}, "Hirshfeld_charge_e": -0.31, "Hirshfeld_spin": 0.08}], "angles_degrees": {"Cl–Hf–Cl": [97, 141], "Cl–Hf–N": [97, 98, 135]}, "zero_point_energy_eV": 3.066, "atoms_Å": "Hf 0.000 0.000 0.000; Cl 2.021 -0.780 1.143; Cl -1.215 2.067 -0.520; Cl 0.702 -0.527 -2.275; C -2.523 0.828 2.847; C -1.246 0.064 2.489; N -1.349 -0.779 1.315; C -2.184 -1.937 1.455; H -2.847 1.434 1.987; H -2.357 1.497 3.709; H -3.339 0.135 3.113; H -0.443 0.820 2.308; H -0.881 -0.517 3.365; H -1.874 -2.570 2.316; H -3.257 -1.691 1.601; H -2.113 -2.555 0.546"}}], "run_times": ["ωB97X-D3(BJ) relaxations of a neutral species, with its vibrations, and its single points in four functionals and with spin–orbit coupling, and its ions at that structure, its Hartree–Fock orbitals and its dipole in small fields, in PySCF, 2 runs (15 to 16 atoms): 1,148 to 1,337 s each on 8 vCPUs (AMD EPYC).", "search over the ions' shapes, conformers and spins, with the learned potential OrbMol-v2, 4 runs (4 to 16 atoms): 16 to 121 s each on 4 vCPUs (AMD EPYC).", "ωB97X-D3(BJ) relaxations of a cation, with its vibrations, and its single points in four functionals and with spin–orbit coupling, in PySCF, 2 runs (15 to 16 atoms): 879 to 2,050 s each on 8 vCPUs (AMD EPYC).", "ωB97X-D3(BJ) relaxations of an anion, with its vibrations, and its single points in four functionals and with spin–orbit coupling, in PySCF, 2 runs (15 to 16 atoms): 2,097 to 2,640 s each on 8 vCPUs (AMD EPYC).", "ωB97X-D3(BJ) relaxations of a neutral species, with its vibrations, and its single points in four functionals and with spin–orbit coupling, and its ions at that structure, its Hartree–Fock orbitals and its dipole in small fields, in PySCF, 3 runs (1 to 12 atoms): 20 to 809 s each on 4 vCPUs (AMD EPYC).", "ωB97X-D3(BJ) relaxations of a cation, with its vibrations, and its single points in four functionals and with spin–orbit coupling, in PySCF, 3 runs (1 to 12 atoms): 14 to 528 s each on 4 vCPUs (AMD EPYC).", "ωB97X-D3(BJ) relaxations of an anion, with its vibrations, and its single points in four functionals and with spin–orbit coupling, in PySCF, 3 runs (1 to 12 atoms): 13 to 726 s each on 4 vCPUs (AMD EPYC)."]}